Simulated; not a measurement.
{"formula": "TeO3", "space_group": "P6_322", "property": "refractive index and optical absorption", "method": {"name": "r²SCAN by independent particles, moved to HSE06's gap, without excitons, local fields, phonons or spin–orbit coupling", "program": "dft", "known_error": "In our tests on 54 crystals with direct gaps over 1.2 eV, it missed the refractive index measured below the gap by 3% on average, while Abbe numbers were about a quarter too high, and absorption near the edge was often only half the measured."}, "notes": ["If p, d or f levels of Te form a band edge, spin–orbit coupling mixes them, which can brighten a weak or forbidden transition, though not one that parity forbids, and can shrink the spread between polarisations.", "The onsets share the error of HSE06's gap. In our tests on 150 semiconductors to which it gave 1 to 4 eV, HSE06 missed the measured gap by 0.3 eV on average, and was up to about 1 eV too narrow in ionic ones."], "caution": "Some of these results are doubtful; see the notes after them.", "values": {"refractive_index_at_long_wavelengths": 2.13, "electronic_permittivity": 4.54, "refractive_index_at_589_nm": 2.34, "refractive_index_at_589_nm_by_polarisation": {"across c": 2.32, "along c": 2.37}, "birefringence_at_long_wavelengths": 0.019, "birefringence_at_589_nm": 0.053, "abbe_number": null, "onset_of_direct_absorption_at_1_per_μm_eV": 2.16, "onset_above_band_gap_eV": 0.28, "onset_of_direct_absorption_at_10_per_μm_eV": 4.21, "direct_absorption_at_589_nm_per_μm": 0.33, "efficiency_of_an_ideal_solar_cell_0.5_μm_thick_by_direct_absorption_percent": 16.7}, "structure": {"cell": {"a": 4.77, "c": 4.45}, "sites": [["Te", "2c", "1/3", "2/3", 0.25], ["O", "6g", 0.3395, 0, 0]], "relaxed_in": "r²SCAN", "starting_structure": "a calculated one from the Open Quantum Materials Database"}, "ground_state": {"method": "r²SCAN", "program": "dft", "energy_above_hull_meV_per_atom": 76, "magnetic_order": "none"}, "notes_on_the_results": {"notes": ["Every transition is moved up by 0.98 eV, which makes the least direct gap 2.10 eV, as in HSE06. The band gap in HSE06 is 1.88 eV, and without phonons nothing is absorbed between the two.", "The transition across r²SCAN's least direct gap, at Γ, is weak: its Kane energy 2|p|²/m is 0.85 eV, as a mean over polarisations (0.00 across c and 2.6 along c). The first transition at that point whose mean Kane energy is 1 eV or more lies 0.11 eV higher.", "Some polarisation reaches 1 per μm at 2.11 eV, and at 2.19 eV all of them do, a spread of 0.08 eV. By axis, it is first reached at 2.19 eV across c and 2.11 eV along c.", "Up to 9 eV, the mean ε₂, smoothed by 0.1 eV, has peaks of 0.99 at 2.7 eV, 2.8 at 5.0 eV and 3.8 at 8.8 eV.", "Light of 589 nm lies above the direct gap, so the index there is the real part of a complex one, which we haven't tested and which can change fast with the wavelength. The mean index rises by 0.0225 from 656 to 486 nm, for an Abbe number of 59.7, which doesn't count, since the crystal absorbs at or near those wavelengths.", "Sunlight (AM1.5G) offers 17.6 mA/cm² above the band gap of 1.88 eV, of which a film 500 nm thick on a mirror, with no reflection at its front, absorbs 11.6 by direct transitions. With only the radiative loss of a perfect absorber with that gap, a film's efficiency would be 16.7%.", "The remaining notes are on the crystal's structure and ground state.", "The crystal lies 76 meV per atom above another structure of this formula, a measured one (COD 7035629) in space group R-3c.", "At its size, the gap in r²SCAN is typically 20 to 40% too narrow, by our tests, and can be under half the real one."]}, "run_times": {"this_property": ["HSE06 single point with band energies (8 atoms, 6×6×6 k-mesh, bands at 2 k-points): 29 s on 16 vCPUs (AMD EPYC).", "r²SCAN single point with independent-particle optics (8 atoms, 8×8×8 k-mesh, 56 bands, k·p interpolation between the k-points): 25 s on 4 vCPUs (AMD EPYC).", "r²SCAN single point with independent-particle optics (8 atoms, 8×8×8 k-mesh, 1 k-point for the optics, 11 empty bands): 9 s on 4 vCPUs (AMD EPYC).", "Together these used 10 vCPU-minutes."]}}